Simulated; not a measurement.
{"film": "amorphous In–Ga–Zn oxide (In:Ga:Zn = 10:1:1)", "defect": "one added H", "method": "Plane-wave PAW DFT in VASP 6.6.1, with the potentials In_d, Ga_d_GW, Zn, O and H, at 450 eV, in a periodic amorphous cell of about 72 metal atoms, made self-consistent at the one k-point (¼, ¼, ¼). Each run begins with a rough one in PBEsol, which in a charged cell gives a BRMIX warning, as it starts from neutral atoms. Every run is a single point at a structure that r²SCAN relaxed in our DFT code, in a cell that a learned potential had quenched. A defect's structure is a minimum from a search about one site. It needn't be the lowest there, nor its charge the stable one. The cell has one defect for about 100 O, and a uniform background cancels any charge. Its O are matched to the perfect film's by the least movement, which also names any vacant site, and a distance from the defect is from the nearest of that site and its H. The O K edge is the absorption of X-rays by one O's 1s electron, in the dipole approximation, as the mean of three polarisations. The cell is made self-consistent, without spin, with a whole 1s electron or half of one taken from that O and from the cell, in the meta-GGA r²SCAN or LAK. With that density held, the empty levels are found at four special k-points. A line's energy is its level, plus the cost in total energy of the whole hole in the same functional, plus one constant for each method, which puts crystalline ZnO's highest peak at 537.6 eV, the median of seven published spectra, which span 1.1 eV. Lines are Gaussians, 1 eV wide at half height, and there are no vibrations or excitations of a second electron. Everything is for 528 to 548 eV. The edge is where the cross-section first reaches 0.25 Mb, the mean energy is weighted by it, and a peak is a maximum that stands out by 3% of the highest. An initial-state shift is the depth of r²SCAN's 1s level with no hole, less the mean in the perfect cell. For that, the levels of the half of the atoms that lie furthest from the defect are aligned with the perfect cell's. The O is the hydroxyl's, or at a vacancy the one within 4 Å whose level the vacancy changes most, up or down. It's compared with the O at the same site of the perfect film. A film's spectrum would be the mean over all its O. The initial-state shifts aren't corrected for the charged defect's periodic images or background. In, Ga and Zn count as bonded to O within 2.65, 2.35 and 2.5 Å, and to H within 2.45, 2.2 and 2.25, and H to O within 1.3.", "film's_making": "The film is modelled by 7 cubic, periodic and stoichiometric cells of 177 atoms, with no surface and no hydrogen of their own. A learned potential cooled each from a melt, at 30 K/ps from 1,900 to 700 K, at no pressure. Most compositions were cooled more slowly, but those like this one then tend to crystallise. 1 more of this film's cells was dropped for beginning to crystallise. r²SCAN relaxed the cells to zero pressure, though a cube keeps a shear stress of about 1 GPa, and aged them: it put a vacancy (neutral, and +2) or a proton at each O, or a hydride beside each metal atom, relaxed, undid that and relaxed again, and kept any form that was over 0.04 eV lower with no O–O or metal–metal bond. A wider search can still find lower ones. A sputtered or ALD film isn't made so, and its structure may differ.", "known_errors": "At three sites in r²SCAN with a whole hole, a 3×3×3 mesh in place of the four k-points changed the cross-section by 1% on average, and moved the edge and peaks by at most 0.1 eV, though a faint peak can come or go. No larger cell was tried, and no second code has repeated a spectrum.", "lab_check": "Six measured peaks of crystalline β-Ga₂O₃, In₂O₃ and Mg(OH)₂ were compared with our nearest ones. On the scale that we had fixed beforehand, from the highest peaks of ZnO and MgO, r²SCAN's with a whole hole were 1.0 eV off on average, or 30% of the peaks' spacing, which misses our bar of 15%. That matched different peaks of MgO, so after seeing the spectra we set the scale here on ZnO alone. On it the miss is 0.5 eV (15%) with a whole hole in either functional, which is no fresh test. Half a hole does as well on the oxides, but gives no separate first peak in the hydroxide. The heights weren't checked, and we found no measured spectrum of a film like these or of a defect.", "series": "O K edges: added H atoms in amorphous In–Ga–Zn oxide (In:Ga:Zn = 10:1:1)", "cell": {"name": "cell 4, site 117", "atoms_with_no_defect": "In60 Ga6 Zn6 O105", "side_Å": 13.36, "film's_density_g/cm³": 6.57}, "charge": "+1", "hydrogen_is": "a hydroxyl", "atoms_within_4_Å_of_the_defect_or_described_below,_by_their_numbers_in_this_cell,_xyz_in_Å": "H 177: 0.00 0.00 0.00; O 151: -0.69 -0.23 -0.66; O 117: 1.47 1.12 0.63; O 93: 1.68 -1.87 0.07; In 44: -0.57 1.57 -1.89; In 35: -0.19 -2.53 -0.77; Zn 69: -2.58 -0.64 0.11; In 59: 0.29 2.60 1.35; O 174: -0.74 2.95 -0.37; O 109: -1.93 -2.41 0.38; In 51: 2.64 -0.29 1.69; O 98: 0.96 -0.80 2.97; O 112: -0.92 1.63 2.66; O 79: 1.44 1.72 -2.36; O 72: 0.91 -2.05 -2.67; In 33: 2.86 1.82 -0.88; In 10: 2.73 -1.44 -1.69; O 108: -3.41 0.99 0.79; Ga 61: -0.45 0.12 3.61; O 89: 3.69 -0.04 -0.25; O 162: -2.99 1.57 -1.85; O 102: -0.92 0.79 -3.75", "O": "atom 151", "is": "a hydroxyl's O", "neighbours_(and_how_many_O_each_metal_has)": "Zn at 2.08 Å (4 O), In at 2.18 Å (5 O), In at 2.35 Å (6 O); H at 0.985 Å", "from_the_defect_Å": 0.99, "in_the_perfect_film": "Zn at 1.93 Å (4 O), In at 2.01 Å (4 O), In at 2.08 Å (6 O)", "moved_from_there_Å": 0.6, "initial-state_shift_in_r²SCAN_eV": 1.07, "of_which_the_change_from_the_perfect_film_eV": 1.57, "absorption_in_the_perfect_film": {"cross-section_in_Mb_at_every_0.5_eV_from_528_eV": {"r²SCAN, whole hole": "0.00 0.00 0.00 0.00 0.02 0.07 0.18 0.30 0.45 0.60 0.65 0.72 0.89 0.89 0.83 0.86 0.73 0.55 0.54 0.58 0.62 0.62 0.60 0.57 0.53 0.47 0.42 0.38 0.38 0.41 0.40 0.35 0.28 0.28 0.32 0.34 0.38 0.43 0.47 0.48 0.47", "r²SCAN, half a hole": "0.00 0.00 0.00 0.02 0.06 0.13 0.20 0.28 0.41 0.53 0.64 0.81 0.93 0.89 0.88 0.98 0.91 0.74 0.69 0.72 0.76 0.75 0.73 0.72 0.68 0.60 0.49 0.46 0.49 0.51 0.48 0.39 0.34 0.35 0.35 0.39 0.43 0.46 0.49 0.50 0.51", "LAK, whole hole": "0.00 0.00 0.00 0.01 0.03 0.09 0.20 0.33 0.48 0.61 0.64 0.76 0.92 0.89 0.86 0.83 0.65 0.50 0.51 0.57 0.59 0.58 0.54 0.53 0.50 0.45 0.39 0.36 0.37 0.40 0.39 0.34 0.27 0.28 0.32 0.34 0.38 0.43 0.46 0.47 0.46"}, "peaks_in_eV_(and_Mb)": {"r²SCAN, whole hole": "534.2 (0.91), 535.4 (0.86), 538.3 (0.63), 542.6 (0.42)", "r²SCAN, half a hole": "534.1 (0.93), 535.6 (0.99), 538.1 (0.76), 542.5 (0.51)", "LAK, whole hole": "534.1 (0.93), 538.1 (0.59), 542.6 (0.40)"}, "edge_eV": {"r²SCAN, whole hole": 531.28, "r²SCAN, half a hole": 531.32, "LAK, whole hole": 531.18}, "mean_energy_eV": {"r²SCAN, whole hole": 538.52, "r²SCAN, half a hole": 538.64, "LAK, whole hole": 538.44}}, "absorption_with_the_defect": {"cross-section_in_Mb_at_every_0.5_eV_from_528_eV": {"r²SCAN, whole hole": "0.00 0.00 0.00 0.00 0.00 0.00 0.00 0.00 0.01 0.04 0.12 0.23 0.36 0.55 0.75 0.98 1.14 1.39 1.63 1.37 1.10 0.93 0.81 0.70 0.60 0.61 0.67 0.66 0.58 0.48 0.41 0.34 0.31 0.28 0.24 0.23 0.24 0.25 0.30 0.37 0.41", "r²SCAN, half a hole": "0.00 0.00 0.00 0.00 0.00 0.00 0.00 0.01 0.03 0.08 0.14 0.20 0.31 0.43 0.55 0.76 0.91 0.90 0.97 1.12 1.25 1.27 1.21 1.07 0.92 0.94 1.02 1.01 0.90 0.77 0.57 0.46 0.41 0.35 0.32 0.30 0.29 0.31 0.37 0.44 0.44", "LAK, whole hole": "0.00 0.00 0.00 0.00 0.00 0.00 0.00 0.00 0.01 0.04 0.12 0.23 0.35 0.54 0.76 1.02 1.21 1.43 1.59 1.29 1.03 0.88 0.78 0.68 0.58 0.57 0.63 0.64 0.58 0.49 0.42 0.36 0.32 0.28 0.24 0.23 0.24 0.24 0.28 0.35 0.40"}, "peaks_in_eV_(and_Mb)": {"r²SCAN, whole hole": "536.9 (1.63), 541.2 (0.68)", "r²SCAN, half a hole": "538.3 (1.27), 541.2 (1.03)", "LAK, whole hole": "536.9 (1.60), 541.3 (0.65)"}, "edge_eV": {"r²SCAN, whole hole": 533.6, "r²SCAN, half a hole": 533.75, "LAK, whole hole": 533.6}, "mean_energy_eV": {"r²SCAN, whole hole": 539.09, "r²SCAN, half a hole": 539.8, "LAK, whole hole": 539.07}}, "change_from_the_perfect_film_eV": {"edge": {"r²SCAN, whole hole": 2.32, "r²SCAN, half a hole": 2.43, "LAK, whole hole": 2.41}, "mean energy": {"r²SCAN, whole hole": 0.57, "r²SCAN, half a hole": 1.16, "LAK, whole hole": 0.63}}, "run_times": ["r²SCAN ground state, with core levels and field gradients, in VASP, 2 runs (177 to 178 atoms): 661 to 850 s each on 16 vCPUs (AMD EPYC, Intel Xeon).", "r²SCAN single point with a core hole, and its absorption at that density, in VASP, 2 runs (177 to 178 atoms): 2,328 to 2,784 s each on 16 vCPUs (Intel Xeon).", "r²SCAN single point with half a core hole, and its absorption at that density, in VASP, 2 runs (177 to 178 atoms): 2,352 to 2,636 s each on 16 vCPUs (AMD EPYC).", "LAK single point with a core hole, and its absorption at that density, in VASP, 2 runs (177 to 178 atoms): 1,613 to 2,831 s each on 16 vCPUs (AMD EPYC, Intel Xeon).", "LAK ground state, with core levels and field gradients, in VASP, 2 runs (177 to 178 atoms): 780 to 1,038 s each on 16 vCPUs (AMD EPYC)."]}